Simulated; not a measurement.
{"formula": "Ta4Ir5Al", "space_group": "Pmmm", "property": "Mössbauer parameters", "of": {"nucleus": "193Ir"}, "method": {"name": "r²SCAN", "program": "dft", "known_error": "These runs use's own PAW data, which differ from the ground state's."}, "notes": ["Spin–orbit coupling is left out, which can move the gradients at and beside Ta and Ir. In our tests it moved some heavy elements' by next to nothing, and Bi's in Bi₂Se₃ by over half."], "caution": "Some of these results are doubtful; see the notes after them.", "structure": {"cell": {"a": 2.859, "b": 3.759, "c": 14.441}, "sites": [["Ta", "2q", 0, 0, 0.0996], ["Ta", "2q", 0, 0, 0.3035], ["Ir", "1f", 0.5, 0.5, 0], ["Ir", "2t", 0.5, 0.5, 0.2012], ["Ir", "2t", 0.5, 0.5, 0.4046], ["Al", "1c", 0, 0, 0.5]], "relaxed_in": "r²SCAN", "starting_structure": "a calculated one from the Alexandria database"}, "values": {"sites": {"Ir1": {"isomer_shift_mm_per_s": 1.09, "quadrupole_splitting_mm_per_s": 1.24, "Vzz_1e21_V_per_m2": 7.4, "asymmetry": 0.73, "Vzz_axis": "along c (towards a neighbouring Ir)"}, "Ir2": {"isomer_shift_mm_per_s": 0.95, "quadrupole_splitting_mm_per_s": 0.69, "Vzz_1e21_V_per_m2": 4.28, "asymmetry": 0.52, "Vzz_axis": "along c (towards a neighbouring Ir)"}, "Ir3": {"isomer_shift_mm_per_s": 0.4, "quadrupole_splitting_mm_per_s": 2.56, "Vzz_1e21_V_per_m2": 16.6, "asymmetry": 0.16, "Vzz_axis": "along b"}}, "mean_isomer_shift_mm_per_s": 0.76}, "ground_state": {"method": "r²SCAN", "program": "dft", "energy_above_hull_meV_per_atom": 72, "magnetic_order": "none"}, "notes_on_the_results": {"notes": ["The parameters are for atoms at rest. Velocities are for the γ ray of 73 keV. The splitting has the sign of eQVzz, for the ground level's tabulated quadrupole moment Q of +751 mb (Stone, IAEA, INDC(NDS)-0833, 2021). A site's number counts its element's sites in the structure's order.", "At Ir1, a coarser mesh of k-points changes the quadrupole splitting by 0.06 mm/s.", "At Ir2, a coarser mesh of k-points changes the quadrupole splitting by 0.04 mm/s.", "By Löwdin's projections in the DFT code, Ir1's d orbitals hold 7.90 electrons, and dxy + dx²−y² − (dxz + dyz)/2 − dz² is +0.02, with z along the axis of Vzz; Ir2's d orbitals hold 7.92 electrons, and dxy + dx²−y² − (dxz + dyz)/2 − dz² is +0.01, with z along the axis of Vzz; Ir3's d orbitals hold 8.01 electrons, and dxy + dx²−y² − (dxz + dyz)/2 − dz² is −0.03, with z along the axis of Vzz. These counts move charge from anions to cations, so they compare only between sites with like neighbours, and to about 0.03 electron. A positive imbalance makes Vzz more positive, but uneven p orbitals, which aren't counted, often outweigh it.", "The isomer shift is against Ir metal, from the density at the nucleus by a straight line that is fitted to the measured shifts of 7 sites. So few sites make the known error itself unsure, and five of them are complex ions, which we calculated in salts of our own choice."]}, "run_times": {"this_property": ["r²SCAN single point with electric field gradients (10 atoms, 2,400 k-points): 3.0 min on 4 vCPUs (Intel Xeon).", "r²SCAN single point with electric field gradients on a coarser k-mesh as a check (10 atoms, 1,152 k-points): 2.3 min on 4 vCPUs (Intel Xeon).", "r²SCAN single point (10 atoms, 594 k-points): 47 s on 4 vCPUs (Intel Xeon).", "Together these used 24 vCPU-minutes."]}}